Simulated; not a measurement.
{"film": "amorphous In–Mg oxide (In:Mg = 5:1)", "defect": "one H in an oxygen vacancy", "series": "Single H atoms in oxygen vacancies in amorphous In–Mg oxide (In:Mg = 5:1), from site to site", "method": "Plane-wave PAW DFT in our DFT code, at the one k-point (¼, ¼, ¼) and at the film's own fixed lattice. r²SCAN found the structures, with the middle of a smooth cutoff at 330 eV in the searches and then at 540 eV. HSE06, DD-PBE0 and HISS are single points at those structures, at 510 eV. DD-PBE0 has 1/ε∞ = 0.254 of exact exchange, by the film's calculated ε∞, and HISS is a double range-separated hybrid. An even number of electrons was relaxed without spin, and then tested for a lower magnetic state in r²SCAN, but in the hybrids only at saddles with a narrow gap. \"HSE06, relaxed\" is no single point, but has each structure converged again in HSE06. At each charge DFT relaxed starting structures about the site, and for a full shell that stayed there a learned potential proposed more. The lowest form at the site was taken, which needn't be the lowest in the cell. Where hops were searched, it then settled, step by step, into any lower minimum that it reaches with its electrons kept, either over less than 0.2 eV or, if that minimum is no hop away, by a way no higher than its lowest hop. Values are for the settled form unless they say otherwise. Only forms with the H on metal were searched, and a hydroxyl beside trapped electrons may lie lower, as one did by 1.1 eV in r²SCAN in a cell of amorphous SnO₂. Further electrons count as the defect's if a metal within 4.2 Å of the H has a good share of them, so their trap may be a new bond beside it. Some starts at −1 moved metals, an O or the H by 1 to 3 Å to make room for one, and how fast such a form arises is unknown. The learned potential followed up only the first round of those starts, and only where that gave a new or lower form. A formation energy has the Fermi level at the conduction edge, counts O from ½O₂ and H from ½H₂ at rest, and has Kumagai and Oba's correction for a charge's images. A level (q/q′) is the Fermi level at which those charges tie. Levels are counted from the same method's conduction edge in the perfect cell, with its atoms at rest, so a negative one is in the gap and a positive one in the band. That edge is at Γ, from a 2×2×2 mesh. Electrons that spread over more than a quarter of the atoms are the band's, and give no value. Atoms' shares and charges, lengths and harmonic wavenumbers are r²SCAN's. A free energy adds the ideal gas and three modes for each atom that comes or goes, and no other change in the film's vibrations or edges. To see whether the glass itself had relaxed, each full shell's form was undone, with any missing O put back in the best of up to 25 holes. A form one hop away wasn't, and may include such a gain. It's the end of one of the lowest few hops, and others may end lower. A metal counts as bonded to O and to H within 2.65 and 2.45 Å for In and 2.65 and 2.45 Å for Mg. A bond to O is broken or made if it passes that by 0.15 Å on both sides. Coordinates are in Å from the O, the vacant site, the H or the middle of two H.", "film's_making": "The film is modelled by 6 cubic and periodic cells of 145 atoms, with no surface and no hydrogen of their own. They're fully oxidised (In at +3, Mg at +2), so no cation dopes them, and they have no carriers. A learned potential cooled each from a melt, at 30 K/ps from 1,900 to 700 K, at no pressure. Its cations began mixed at random, and cells so small can't show whether they would separate. 2 more of this film's cells were dropped for beginning to crystallise. r²SCAN relaxed the cells to zero pressure, though a cube keeps a shear stress, mostly of 1 to 2 GPa, and aged them: it put a vacancy (neutral, and +2) or a proton at each O, or a hydride beside each metal atom, relaxed, undid that and relaxed again, and kept forms that were over 0.04 eV lower with no O–O or metal–metal bond. A wider search can still find lower ones. A sputtered or ALD film isn't made so, and its structure may differ.", "known_errors": "A random sample of defects was repeated, across some tens of amorphous oxides of In or Sn with various other cations. At the same structures, 34 r²SCAN levels differed in VASP by 0.03 eV, and 70 formation energies by 0.05 (root mean squares; 2 and 4% of the gap). From each method's conduction edge, 136 levels lay on average 0.53 eV higher in r²SCAN than in the RPA with G₀W₀'s edge, and 0.38 higher in HSE06 (20 and 14% of G₀W₀'s gap). DD-PBE0's and HISS's differed from the RPA's by 2 and 4% of it (root mean squares), though their gaps are 19 and 23% wider. None of those was a one-electron level, or that of a hydroxyl's own search. The following tests are of the same methods in amorphous In–Ga–Zn oxides, and not in this film. At 34 sites r²SCAN's search was repeated with twice the effort and another seed. Of their 60 forms, 49 kept their energy within 0.05 eV. Seven came out lower, by up to 0.4 eV (about 30% of r²SCAN's gap), and four higher, by up to 0.75. Forms in five compositions were relaxed again in cells eight times as large, in r²SCAN at the lower cutoff and with no new search. Some bare vacancies then gave their electrons to the band, and fell by 0.4 to 1.5 eV (30% of r²SCAN's gap or more), so the small cell can hold forms that a film wouldn't. They were all three neutral ones whose filled level lay within 0.3 eV of the conduction edge, three of 13 from there to 0.7, and seven of nine at +1 within 0.6, but none of 13 deeper forms. With electrons kept at the defect, 39 levels moved by 0.05 eV (root mean square; 4% of that gap), and 81 formation energies by 0.06, but 20 others, in which more than five atoms move over 0.5 Å, by 0.18 (15%). Those tests were made before starts that rearrange the film were added at −1. With about twice the starts, that form's energy then stayed within 0.05 eV at 11 of 16 sites, fell at two, by up to 0.7 eV (about half of r²SCAN's gap), and rose at three, by up to 0.5. In cells eight times as large, 20 forms with two electrons trapped beside one H were relaxed again too. Five of the nine whose filled level lay over r²SCAN's conduction edge or within 0.3 eV of it gave them to the band, but none of 11 deeper ones. With their electrons kept, their levels moved by 0.05 eV (root mean square; 3% of r²SCAN's gap).", "lab_check": "Nothing that this method gives for defects in this film has been checked against measurements. Against six measured amorphous oxides with Sn or Mg, HSE06's gaps were on average 31% too narrow, and HISS's and DD-PBE0's 12 and 15% off (root mean squares). What follows is of the same method in oxides of In, Ga and Zn alone. We found no measured thermodynamic level or formation energy of this defect in an amorphous film, so those and their trends with composition are unchecked. In crystalline ZnO, r²SCAN makes H on an O site a shallow donor, as is observed. Five of hydrogen's harmonic wavenumbers in crystalline ZnO and In₂O₃ were 5.3% from measured ones in r²SCAN (root mean square, with the stretches' anharmonicity taken out), which just misses our bar of 5%. This defect's two were 8% low and 5% high. HSE06's gap of amorphous InGaZnO₄ is 21% under measured ones, and DD-PBE0's and HISS's are 8 to 9% over.", "cell": {"atoms": "In50 Mg10 O85", "side_Å": 12.37, "film's_density_g/cm³": 6.47}, "site": "cell 2, site 110 (InMg3), an O that was chosen at random, apart from its cell's others", "that_O_in_the_perfect_film": {"its_metals_(and_how_many_O_each_has)": "Mg at 1.95 Å (5 O), Mg at 1.98 Å (5 O), Mg at 2.01 Å (5 O), In at 2.13 Å (6 O)", "Bader_charge_e": -1.56, "electron's_potential_energy_over_the_mean_at_O_eV": 1.4, "atoms_within_3.5_Å_xyz": "O 0.00 0.00 0.00; Mg 0.32 -0.96 1.67; Mg -0.57 1.68 0.86; Mg 1.79 -0.05 -0.92; In -1.14 -1.51 -0.98; O 0.81 -1.68 -1.85; O -0.67 2.40 -1.16; O -1.23 -2.19 1.12; O 0.60 1.04 2.50; O 2.49 1.66 0.12; O 2.07 -1.83 1.27; O -2.27 0.81 1.93; O -2.97 -0.39 -0.95; In -2.20 1.34 -2.08; O 1.61 0.72 -2.84"}, "cell's_gap_eV": {"r²SCAN": 1.14, "HSE06": 2.05, "DD-PBE0": 2.78, "HISS": 2.94, "HSE06, relaxed": 2.12}, "calculated_static_permittivity_in_the_correction": 14.6, "charges": [{"charge": "+1", "starting_structures": "27", "hydrogen_is": "H on metal", "hydrogen": [{"nearest_O_Å": 2.407, "its_metals": "In at 1.79 Å (4 O), Mg at 2.03 Å (4 O)", "Bader_charge_e": -0.5}], "from_the_chosen_site_Å": 2.87, "film's_change": {"furthest_move": "O by 1.17 Å", "move_over_0.5_Å": "9 O, 5 In and 3 Mg", "bonds_broken": "7 In–O and 3 Mg–O", "bonds_made": "8 In–O and 2 Mg–O"}, "atoms_within_3.5_Å_xyz": "H 0.00 0.00 0.00; In -1.24 -0.72 1.07; Mg 2.02 -0.04 0.16; O -0.35 0.93 -2.19; O 1.48 -1.69 -0.97; O -0.61 0.54 2.52; In -1.89 1.83 -1.06; O -2.88 0.20 0.02; O -0.18 -2.54 1.44; O -0.38 2.91 0.17; In 0.78 -0.76 -2.77; O 2.34 1.96 0.26; O 2.53 -0.73 2.03; In -0.23 2.56 2.25; Mg 1.26 3.07 -0.92", "H's_wavenumbers_cm⁻¹": [1635, 800, 621], "formation_energy_eV": {"r²SCAN": 2.55, "HSE06": 2.52, "DD-PBE0": 2.84, "HISS": 3.15, "HSE06, relaxed": 2.51}, "of_which_the_images'_correction_in_r²SCAN_eV": 0.03, "a_lower_form_one_hop_away": {"hop": "H moves among the metals", "barrier_in_r²SCAN_eV": 0.97, "formation_energy_eV": {"r²SCAN": 2.43, "HSE06": 2.49, "DD-PBE0": 2.81, "HISS": 3.22}}, "to_add_for_a_free_energy_eV": {"note": "Those two gases can't be in equilibrium together. In H₂, water sets a far lower potential for O, which wasn't calculated."}}, {"charge": "0", "starting_structures": "2, of which 2 gave electrons to the conduction band", "no_form": "r²SCAN found none here, and the hybrids weren't tried."}, {"charge": "−1", "starting_structures": "77, of which 67 gave electrons to the conduction band", "hydrogen_is": "H on metal", "hydrogen": [{"nearest_O_Å": 2.578, "its_metals": "Mg at 1.94 Å (3 O), Mg at 2.02 Å (4 O), In at 2.08 Å (4 O)", "Bader_charge_e": -0.74}], "trapped_electrons": {"of_the_highest_filled_level": "In with 4 O has 24% (and gains 0.86 e), In with 4 O has 7% (and gains 0.26 e)", "closest_of_those_metals": "In–In at 3.42 Å, against 3.86 in the perfect film"}, "from_the_chosen_site_Å": 0.39, "film's_change": {"furthest_move": "O by 2.69 Å", "move_over_0.5_Å": "3 O and 3 In", "bonds_broken": "5 In–O and 2 Mg–O", "bonds_made": "5 In–O and 1 Mg–O"}, "atoms_within_3.5_Å_xyz": "H 0.00 0.00 0.00; Mg 1.80 0.24 -0.67; Mg 0.18 -0.80 1.84; In -1.35 -1.34 -0.86; Mg -0.92 2.03 1.19; O -1.29 -1.89 1.18; O 0.29 1.09 2.51; O -0.93 2.48 -0.80; O 1.90 -1.58 1.42; O 1.36 0.84 -2.46; O 2.27 1.86 0.36; O -3.04 -0.09 -0.38; O -1.63 -0.19 -2.61; In -2.59 1.54 -1.76", "H's_wavenumbers_cm⁻¹": [1225, 983, 765], "trapped_electrons'_Kohn–Sham_level_eV": {"r²SCAN": -0.04, "HSE06": -0.49, "DD-PBE0": -1.16, "HISS": -0.94, "HSE06, relaxed": -0.54}, "formation_energy_eV": {"r²SCAN": 6.52, "HSE06": 6.17, "DD-PBE0": 5.88, "HISS": 6.26, "HSE06, relaxed": 6.11}, "of_which_the_images'_correction_in_r²SCAN_eV": 0.03, "to_add_for_a_free_energy_eV": {"note": "Those two gases can't be in equilibrium together. In H₂, water sets a far lower potential for O, which wasn't calculated."}}], "level_(+1/−1)_from_the_conduction_edge_eV": {"r²SCAN": 1.98, "HSE06": 1.83, "DD-PBE0": 1.52, "HISS": 1.56, "HSE06, relaxed": 1.8}, "that_level_with_the_lower_forms_one_hop_away_eV": {"r²SCAN": 2.04, "HSE06": 1.84, "DD-PBE0": 1.53, "HISS": 1.52}, "stable_charge_at_the_conduction_edge,_before_any_hop": {"r²SCAN": "+1", "HSE06": "+1", "DD-PBE0": "+1", "HISS": "+1", "HSE06, relaxed": "+1"}, "those_methods_agree_on_it": true, "notes": ["At charge +1, the film doesn't go back once the defect is undone, but in r²SCAN stays 0.47 eV over where it began.", "At charge −1, in r²SCAN, the highest filled level lies over the conduction edge or within 0.3 eV of it, so in a larger cell the band may take its electrons.", "At charge −1, the film doesn't go back once the defect is undone, but in r²SCAN stays 0.42 eV over where it began."], "note_on_the_runs": "A run of rough relaxations has up to four, with the time of all and the steps of the longest.", "run_times": ["rough r²SCAN relaxations of a search, in our DFT code, 54 runs (145 atoms): 57 to 3,203 s each on 4 vCPUs (AMD EPYC, AMD EPYC 9755, Intel Xeon).", "relaxations with a learned potential, and not DFT (145 atoms): 6 s on one shared H100.", "r²SCAN relaxation and single point, in our DFT code, 5 runs (145 atoms): 119 to 383 s each on 8 vCPUs (AMD EPYC, AMD EPYC 9755, Intel Xeon).", "single points in HSE06, DD-PBE0, HISS, with the search for lower states, in our DFT code (145 atoms): 567 s on 16 vCPUs (AMD EPYC).", "HSE06 relaxation and single point, in our DFT code (145 atoms): 411 s on 16 vCPUs (AMD EPYC).", "r²SCAN force constants by finite differences, in our DFT code, 3 runs (145 atoms): 132 to 422 s each on 8 vCPUs (AMD EPYC, Intel Xeon).", "single points in HSE06, DD-PBE0, HISS, with the search for lower states, in our DFT code, 2 runs (145 atoms): 40 to 54 s each on one H100.", "HSE06 relaxation and single point, in our DFT code, 2 runs (145 atoms): 22 to 24 s each on one H100.", "the molecule O₂ in each method, in our DFT code (2 atoms): 59 s on one H200.", "the molecule H₂ in each method, in our DFT code (2 atoms): 42 s on one H200.", "single points in r²SCAN, HSE06, DD-PBE0, HISS, with the search for lower states, in our DFT code (145 atoms): 117 s on one H100.", "single points in HSE06, with the search for lower states, in our DFT code (145 atoms): 35 s on one H100."]}